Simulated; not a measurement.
{"material": "MoSTe on Mo₀.₂₅W₀.₇₅Se₂", "family": "stacked monolayers of transition-metal dichalcogenides", "design": {"first": "Mo0.25W0.75Se2", "second": "MoSTe"}, "what": "The band offsets of one monolayer on another. The barrier for an electron is the second sheet's conduction edge less the first's, and for a hole the first's valence edge less the second's. Where a sheet's two faces are of different elements, the one named last faces the other sheet. A polar sheet's free structure may be given either way up. No sheet's stability was tested. Structures are Cartesian, in Å.", "method": "Each free sheet is relaxed in r²SCAN+rVV10 within its structure type, after a rough relaxation in PBEsol. Its band edges against the vacuum are HSE06's, with r²SCAN's shift by spin–orbit coupling. A slightly strained common cell, relaxed in r²SCAN+rVV10, adds the dipole that joining makes. It stands for a twisted or incommensurate stack, on which the spacing and binding depend. The sheets' mixing of states and screening of each other are left out, as are excitons, and an alloy is one ordered cell. All is in VASP, without spin polarisation.", "check_against_measurements": {"summary": "Five measured barriers for electrons, all between dichalcogenides of Mo, W or Pt, were missed by 0.07 eV on average, and the difference between two that share a sheet by 0.13 eV, against 0.29 for predicting no change. Three are differences of excitons' energies that neglect their binding, so are probably too small (Baranowski 2017, Catanzaro 2023, Zhao 2024), one is converted from a valence offset (Li 2021, with Goryca 2019's gaps), and the only one from tunnelling spectra was missed by 0.26 eV (Zhang 2025). No polar sheet, no sheet of Zr, Hf or Pd, and no gap or binding energy was checked.", "properties": {"barrier for electrons": {"bar": "missed, with only five measured junctions and four independent changes, where it asks for six of each (their error in a change was 0.13 eV, against 0.29 for predicting none)", "least_change_taken_as_resolved": "0.3 eV"}}, "failed": {"barrier for holes": "an error in a change of 1.12 eV, against a bar of 0.35 and 1.07 for predicting no change, mostly through three doubtful measurements among nine"}}, "caution": "Some of these results are doubtful; see the notes after them.", "first": {"name": "Mo0.25W0.75Se2", "formula": "MoW3Se8", "structure_type": "trigonal prisms, with the metals ordered in a 2×2 cell", "edges_against_the_facing_vacuum_eV": {"r2SCAN": {"valence": -5.37, "conduction": -3.743}, "HSE06": {"valence": -5.562, "conduction": -3.591}, "HSE06_with_spin_orbit_shift": {"valence": -5.36, "conduction": -3.618}}, "edges_in_this_cell's_zone": ["K", "K"], "gap_eV": 1.741, "least_direct_gap_eV": 1.741, "vacuum_rise_from_far_to_facing_side_eV": -0.0, "before_relaxing": {"symbols": ["Se", "Mo", "Se", "Se", "W", "Se", "Se", "W", "Se", "Se", "W", "Se"], "cell": [[6.7072, 0.0, 0.0], [-3.3536, 5.808606, 0.0], [0.0, 0.0, 17.349461]], "positions": [[-0.0, 1.936202, 7.0], [0.0, 0.0, 8.674731], [-0.0, 1.936202, 10.349461], [-1.6768, 4.840505, 7.0], [-1.6768, 2.904303, 8.674731], [-1.6768, 4.840505, 10.349461], [3.3536, 1.936202, 7.0], [3.3536, 0.0, 8.674731], [3.3536, 1.936202, 10.349461], [1.6768, 4.840505, 7.0], [1.6768, 2.904303, 8.674731], [1.6768, 4.840505, 10.349461]]}, "relaxed": {"symbols": ["Se", "Mo", "Se", "Se", "W", "Se", "Se", "W", "Se", "Se", "W", "Se"], "cell": [[6.612208, 0.0, 0.0], [-3.306104, 5.72634, 0.0], [0.0, 0.0, 17.330514]], "positions": [[-0.0, 1.909514, 7.0], [-0.0, 0.0, 8.665257], [-0.0, 1.909514, 10.330514], [-1.652416, 4.771583, 7.0], [-1.647469, 2.866394, 8.665257], [-1.652416, 4.771583, 10.330514], [3.306104, 1.90878, 7.003111], [-0.0, 5.719893, 8.665257], [3.306104, 1.90878, 10.327403], [1.652416, 4.771583, 7.0], [1.647469, 2.866394, 8.665257], [1.652416, 4.771583, 10.330514]]}}, "second": {"name": "MoSTe", "formula": "MoTeS", "structure_type": "trigonal prisms, like MoS₂", "edges_against_the_facing_vacuum_eV": {"r2SCAN": {"valence": -4.525, "conduction": -3.407}, "HSE06": {"valence": -4.752, "conduction": -3.243}, "HSE06_with_spin_orbit_shift": {"valence": -4.738, "conduction": -3.248}}, "edges_in_this_cell's_zone": ["0.06 Å⁻¹ from Γ", "K"], "gap_eV": 1.49, "least_direct_gap_eV": 1.747, "vacuum_rise_from_far_to_facing_side_eV": -1.564, "before_relaxing": {"symbols": ["S", "Mo", "Te"], "cell": [[3.1571, 0.0, 0.0], [-1.57855, 2.734129, 0.0], [0.0, 0.0, 17.622371]], "positions": [[-0.0, 1.822753, 7.0], [0.0, 0.0, 8.576602], [-0.0, 1.822753, 10.622371]]}, "relaxed": {"symbols": ["S", "Mo", "Te"], "cell": [[3.353592, 0.0, 0.0], [-1.676796, 2.904296, 0.0], [0.0, 0.0, 17.358721]], "positions": [[-0.0, 1.936197, 7.0], [-0.0, 0.0, 8.468787], [-0.0, 1.936197, 10.358721]]}}, "alignment": "type II, with electrons in Mo₀.₂₅W₀.₇₅Se₂ and holes in MoSTe, 1.22 eV apart", "barriers_from_first_into_second_eV": {"electron": 0.269, "hole": -0.52}, "stack": {"principal_strains": [[0.0283, 0.0283], [-0.0261, -0.0261]], "spacing_A": 3.769, "rigid_binding_meV_per_A2": 18.0, "rise_of_second_sheet_by_the_dipole_eV": -0.102, "before_relaxing": {"symbols": ["Se", "Mo", "Se", "Se", "W", "Se", "Se", "W", "Se", "Se", "W", "Se", "Se", "Mo", "Se", "Se", "W", "Se", "Se", "W", "Se", "Se", "W", "Se", "Se", "Mo", "Se", "Se", "W", "Se", "Se", "W", "Se", "Se", "W", "Se", "S", "Mo", "Te", "S", "Mo", "Te", "S", "Mo", "Te", "S", "Mo", "Te", "S", "Mo", "Te", "S", "Mo", "Te", "S", "Mo", "Te", "S", "Mo", "Te", "S", "Mo", "Te", "S", "Mo", "Te", "S", "Mo", "Te", "S", "Mo", "Te", "S", "Mo", "Te"], "cell": [[11.776447, 0.0, 0.0], [5.888224, 10.198703, 0.0], [0.0, 0.0, 24.118235]], "positions": [[1.963496, 0.0, 7.0], [0.0, 0.0, 8.665257], [1.963496, 0.0, 10.330514], [4.906476, 1.69913, 7.0], [2.947427, 1.694043, 8.665257], [4.906476, 1.69913, 10.330514], [7.850965, 6.799135, 7.003111], [5.881594, 0.0, 8.665257], [7.850965, 6.799135, 10.327403], [10.794699, 8.499573, 7.0], [8.835651, 8.50466, 8.665257], [10.794699, 8.499573, 10.330514], [7.85172, 3.399568, 7.0], [5.888224, 3.399568, 8.665257], [7.85172, 3.399568, 10.330514], [10.794699, 5.098697, 7.0], [8.835651, 5.09361, 8.665257], [10.794699, 5.098697, 10.330514], [7.850965, 0.0, 7.003111], [11.769818, 3.399568, 8.665257], [7.850965, 0.0, 10.327403], [10.794699, 1.700438, 7.0], [8.835651, 1.705525, 8.665257], [10.794699, 1.700438, 10.330514], [13.739943, 6.799135, 7.0], [11.776447, 6.799135, 8.665257], [13.739943, 6.799135, 10.330514], [4.906476, 8.498265, 7.0], [14.723874, 8.493178, 8.665257], [4.906476, 8.498265, 10.330514], [1.962741, 3.399568, 7.003111], [5.881595, 6.799135, 8.665257], [1.962741, 3.399568, 10.327403], [4.906476, 5.100005, 7.0], [2.947427, 5.105092, 8.665257], [4.906476, 5.100005, 10.330514], [13.445268, 8.276661, 17.118235], [14.804089, 9.584187, 15.649448], [13.445268, 8.276661, 13.759514], [12.539388, 5.138599, 17.118235], [13.898208, 6.446125, 15.649448], [12.539388, 5.138599, 13.759514], [11.633507, 2.000537, 17.118235], [12.992328, 3.308062, 15.649448], [11.633507, 2.000537, 13.759514], [10.274687, 7.492146, 17.118235], [11.633507, 8.799671, 15.649448], [10.274687, 7.492146, 13.759514], [9.368806, 4.354083, 17.118235], [10.727626, 5.661609, 15.649448], [9.368806, 4.354083, 13.759514], [8.462925, 1.216021, 17.118235], [9.821746, 2.523547, 15.649448], [8.462925, 1.216021, 13.759514], [7.104105, 6.70763, 17.118235], [8.462925, 8.015156, 15.649448], [7.104105, 6.70763, 13.759514], [6.198224, 3.569568, 17.118235], [7.557045, 4.877093, 15.649448], [6.198224, 3.569568, 13.759514], [5.292343, 0.431505, 17.118235], [6.651164, 1.739031, 15.649448], [5.292343, 0.431505, 13.759514], [3.933523, 5.923114, 17.118235], [5.292343, 7.23064, 15.649448], [3.933523, 5.923114, 13.759514], [3.027642, 2.785052, 17.118235], [4.386463, 4.092578, 15.649448], [3.027642, 2.785052, 13.759514], [8.009985, 9.845692, 17.118235], [3.480582, 0.954516, 15.649448], [8.009985, 9.845692, 13.759514], [16.61585, 9.061177, 17.118235], [0.31, 0.17, 15.649448], [16.61585, 9.061177, 13.759514]]}, "relaxed": {"symbols": ["Se", "Mo", "Se", "Se", "W", "Se", "Se", "W", "Se", "Se", "W", "Se", "Se", "Mo", "Se", "Se", "W", "Se", "Se", "W", "Se", "Se", "W", "Se", "Se", "Mo", "Se", "Se", "W", "Se", "Se", "W", "Se", "Se", "W", "Se", "S", "Mo", "Te", "S", "Mo", "Te", "S", "Mo", "Te", "S", "Mo", "Te", "S", "Mo", "Te", "S", "Mo", "Te", "S", "Mo", "Te", "S", "Mo", "Te", "S", "Mo", "Te", "S", "Mo", "Te", "S", "Mo", "Te", "S", "Mo", "Te", "S", "Mo", "Te"], "cell": [[11.776447, 0.0, 0.0], [5.888224, 10.198703, 0.0], [0.0, 0.0, 24.46385]], "positions": [[1.965912, -6e-06, 7.0], [-0.000666, -0.000135, 8.633478], [1.965428, 0.002464, 10.263695], [4.905054, 1.696598, 7.000453], [2.948442, 1.693647, 8.634051], [4.905334, 1.699031, 10.270095], [7.85112, 6.799204, 7.004328], [5.880386, 0.000576, 8.634334], [7.854511, 6.799051, 10.261874], [10.793343, 8.50207, 7.00042], [8.837612, 8.506814, 8.633792], [10.79554, 8.505093, 10.26913], [7.854715, 3.399707, 7.000534], [5.888567, 3.399559, 8.634486], [7.854463, 3.398993, 10.27106], [10.79329, 5.096273, 7.000635], [8.836974, 5.092167, 8.634432], [10.793097, 5.097328, 10.271257], [7.850947, -0.00019, 7.004688], [11.7671, 3.399947, 8.634973], [7.85, -0.00096, 10.265843], [10.793568, 1.702454, 7.000333], [8.83558, 1.706897, 8.634091], [10.789251, 1.702193, 10.267359], [13.742832, 6.798959, 7.000659], [11.776834, 6.79924, 8.635881], [13.743376, 6.797442, 10.271384], [4.905316, 8.496061, 7.000106], [14.724269, 8.490539, 8.634591], [4.905341, 8.492443, 10.265026], [13.739159, 3.399641, 7.004715], [5.880422, 6.797953, 8.633864], [13.736809, 3.40051, 10.265679], [4.904958, 5.102541, 7.000449], [2.948129, 5.106025, 8.635155], [4.906948, 5.099939, 10.26986], [13.445139, 8.276513, 17.462409], [14.803452, 9.585188, 15.965717], [13.44495, 8.277525, 14.035029], [12.539748, 5.139051, 17.461753], [13.89774, 6.446635, 15.964794], [12.540214, 5.138339, 14.033722], [11.632721, 2.000606, 17.463103], [12.993488, 3.308579, 15.965798], [11.637442, 2.001617, 14.038929], [10.275659, 7.491947, 17.462302], [11.633243, 8.799092, 15.965058], [10.273142, 7.489016, 14.036735], [9.36946, 4.354332, 17.463232], [10.72765, 5.660843, 15.96533], [9.368755, 4.354113, 14.034643], [8.462948, 1.215271, 17.462846], [9.822042, 2.524222, 15.965434], [8.464521, 1.218227, 14.035294], [7.10255, 6.708267, 17.462978], [8.462542, 8.013944, 15.967601], [7.100355, 6.707583, 14.040105], [6.19716, 3.569784, 17.462868], [7.556598, 4.876496, 15.965528], [6.197017, 3.569669, 14.034276], [5.293924, 0.430749, 17.462396], [6.651388, 1.739125, 15.964426], [5.292886, 0.428706, 14.035545], [3.93298, 5.923553, 17.46224], [5.291046, 7.230979, 15.966893], [3.931332, 5.925312, 14.035639], [3.02804, 2.786787, 17.463017], [4.386467, 4.092807, 15.965017], [3.02959, 2.783733, 14.036336], [8.009833, 9.84453, 17.46385], [3.48161, 0.954068, 15.966748], [8.010853, 9.843253, 14.042928], [16.61484, 9.060899, 17.463638], [0.310479, 0.170495, 15.968433], [16.61573, 9.064409, 14.041589]]}}, "notes_on_the_results": {"warnings": ["One barrier is too near zero for this method to settle the type of alignment."]}, "run_times": ["r²SCAN+rVV10 relaxation of a free sheet in VASP, on 5×5 k-points (12 atoms): 1,247 s on 16 vCPUs (Intel Xeon).", "r²SCAN and HSE06 bands of a free sheet in VASP, on 6×6 k-points (12 atoms): 261 s on 60 vCPUs (Intel Xeon).", "r²SCAN bands of a free sheet with spin–orbit coupling in VASP, on 6×6 k-points (12 atoms): 199 s on 60 vCPUs (Intel Xeon).", "r²SCAN+rVV10 relaxation of a free sheet in VASP, on 10×10 k-points (3 atoms): 472 s on 16 vCPUs (Intel Xeon).", "r²SCAN and HSE06 bands of a free sheet in VASP, on 18×18 k-points (3 atoms): 262 s on 16 vCPUs (Intel Xeon).", "r²SCAN bands of a free sheet with spin–orbit coupling in VASP, on 36×36 k-points (3 atoms): 470 s on 16 vCPUs (Intel Xeon).", "r²SCAN+rVV10 search for the stack's spacing in VASP, on 2×2 k-points (75 atoms): 5,696 s on 60 vCPUs (Intel Xeon).", "r²SCAN+rVV10 relaxation of the stack in VASP, on 2×2 k-points (75 atoms): 2,631 s on 60 vCPUs (AMD EPYC).", "r²SCAN+rVV10 energy and dipole of the stack in VASP, on 2×2 k-points (75 atoms): 1,002 s on 60 vCPUs (AMD EPYC).", "r²SCAN+rVV10 energy and dipole of the stack's lower sheet in VASP, on 2×2 k-points (36 atoms): 361 s on 60 vCPUs (AMD EPYC).", "r²SCAN+rVV10 energy and dipole of the stack's upper sheet in VASP, on 2×2 k-points (39 atoms): 335 s on 60 vCPUs (AMD EPYC)."]}